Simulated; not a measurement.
{"formula": "CaNi9Sn2", "space_group": "P4/mbm", "property": "Bader charges", "method": {"name": "r²SCAN, with Bader's analysis of the density", "program": "our DFT code", "known_error": "In our tests on over 100 crystals, our DFT code's and VASP's mean charges of an element differed by 0.01 e in the median, and by about 0.3 e at most, in perchlorates, where our DFT code's match a calculation with all the electrons."}, "notes": ["Sites are numbered by element in the order of the structure's list, and are given only where an element's atoms differ by 0.05 e or more.", "A Bader charge is not an oxidation state: in a salt it's usually smaller, and in an alloy it also counts how the atoms share the space.", "Our own script averages the atoms' charges, and gives any maximum of the density on a bond between two like atoms of a non-metal or metalloid to those atoms.", "Electrons between the atoms, as in an electride, count as an atom's unless the density has a maximum there.", "The values leave out spin–orbit coupling.", "The remaining notes are on the crystal's structure and ground state.", "r²SCAN can give a metal moments that are too large, or that the real one lacks, and can choose the wrong order."], "structure": {"cell": {"a": 8.111, "c": 4.914}, "sites": [["Ca", "2a", 0, 0, 0], ["Ni", "2c", 0, 0.5, 0.5], ["Ni", "8j", 0.0673, 0.2074, 0.5], ["Ni", "8k", 0.1732, 0.6732, 0.2512], ["Sn", "4g", 0.3714, 0.8714, 0]], "relaxed_in": "r²SCAN", "starting_structure": "a calculated one from the Alexandria database"}, "values": {"mean_charges_e": {"Ca": 1.37, "Ni": -0.23, "Sn": 0.35}, "charges_of_unlike_sites_e": {"Ni1": -0.15, "Ni2": -0.17, "Ni3": -0.31}, "mean_basin_volumes_Å3": {"Ca": 12.4, "Ni": 12.6, "Sn": 17.9}}, "ground_state": {"method": "r²SCAN", "program": "our DFT code", "energy_above_hull_meV_per_atom": 53, "magnetic_order": "antiferromagnetic"}, "run_times": {"this_property": ["Our DFT code, r²SCAN single point with Bader charges (48 atoms, 150 k-points, spin-polarised): 4.9 min on 16 vCPUs (Intel Xeon)."]}}